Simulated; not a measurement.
{"material": "amorphous Si₈₆Zr₁₄ oxynitride with 56% N", "nominal_atomic_percent": {"N": 34.15, "O": 26.83, "Si": 33.56, "Zr": 5.46}, "how_its_cells_were_made": "The learned potential PET-MAD-S 1.6 cooled 6 melts of about 100 atoms (starting temperature 3500 to 4200 K) at 78 to 92 K/ps, with its pressure corrected to DFT's, to 45% of their starting temperature, and then to 300 K in a few ps. VASP, in r²SCAN+rVV10 without spin, then relaxed each glass's atoms and volume at 0 K. Springs kept the hot anions from pairing. So fast a quench leaves more disorder than a real glass has, and the composition may really crystallise or unmix.", "cell": "Number 5 of 6. One cell's values scatter about the glass's.", "atoms_in_the_cell": {"N": 34, "O": 25, "Si": 33, "Zr": 5}, "structure": {"method": "A learned potential's quench, last relaxed in r²SCAN+rVV10 by our DFT code.", "cubic_cell_side_angstrom": 10.664, "positions_angstrom": {"N": [[0.26, 1.07, 5.04], [5.24, 4.5, 8.29], [7.75, 1.38, 3.89], [5.25, 9.95, 6.71], [2.77, 8.62, 5.83], [1.12, 7.55, 7.86], [3.85, 7.13, 7.41], [5.68, 8.03, 0.57], [1.25, 2.28, 7.42], [9.13, 2.69, 6.23], [5.09, 4.62, 4.5], [7.01, 7.82, 5.76], [6.38, 6.64, 8.82], [7.25, 7.2, 2.93], [7.81, 5.12, 7.18], [0.04, 4.79, 7.02], [4.08, 10.48, 2.45], [3.85, 6.31, 10.0], [7.61, 0.21, 6.45], [8.06, 7.8, 0.18], [2.7, 10.18, 7.74], [3.03, 0.42, 5.09], [0.2, 6.07, 3.51], [4.63, 7.17, 4.33], [5.89, 2.05, 9.57], [1.62, 8.85, 3.05], [2.09, 4.89, 8.45], [9.75, 9.08, 9.02], [7.76, 4.04, 9.77], [7.56, 2.02, 1.31], [1.72, 5.19, 0.69], [10.56, 3.7, 9.66], [4.92, 1.91, 3.68], [9.71, 4.74, 1.16]], "O": [[9.58, 6.26, 9.5], [10.4, 0.64, 10.46], [8.83, 5.62, 5.16], [4.72, 5.89, 1.9], [6.59, 9.4, 9.08], [2.72, 5.59, 3.36], [10.62, 9.19, 6.14], [6.45, 2.62, 5.89], [2.19, 1.3, 9.7], [2.04, 1.62, 3.12], [10.08, 2.42, 2.88], [9.18, 7.36, 7.14], [2.15, 5.98, 5.74], [1.86, 10.41, 0.95], [10.07, 0.59, 7.73], [8.0, 3.94, 3.27], [3.95, 1.93, 7.95], [1.16, 3.67, 4.49], [6.23, 9.5, 4.23], [7.32, 9.75, 1.84], [3.58, 3.56, 10.14], [8.14, 1.04, 9.38], [3.12, 8.0, 1.27], [10.66, 7.83, 0.72], [1.12, 2.5, 1.01]], "Si": [[6.68, 7.97, 9.83], [3.52, 1.0, 3.58], [0.81, 3.73, 8.22], [1.32, 5.92, 7.33], [4.38, 5.66, 3.46], [6.27, 7.79, 4.2], [3.6, 7.16, 5.69], [1.22, 1.05, 0.28], [7.12, 8.2, 1.54], [4.64, 3.05, 9.02], [5.5, 3.08, 4.65], [0.54, 3.96, 0.63], [6.66, 9.59, 5.85], [7.39, 2.36, 10.33], [9.6, 7.77, 10.19], [10.53, 1.64, 6.57], [10.3, 8.43, 7.51], [7.81, 1.66, 5.56], [9.56, 0.15, 9.19], [2.46, 1.21, 8.14], [8.43, 2.45, 2.73], [2.77, 9.53, 1.98], [0.7, 2.2, 3.87], [6.89, 4.96, 8.58], [9.29, 4.78, 10.14], [8.04, 6.61, 6.34], [2.77, 4.99, 10.07], [2.55, 8.44, 7.57], [1.42, 5.24, 4.29], [4.73, 6.17, 8.55], [3.69, 10.11, 6.22], [4.38, 7.04, 0.78], [9.15, 4.4, 6.38]], "Zr": [[8.86, 5.64, 2.92], [1.24, 6.98, 1.97], [1.23, 9.85, 4.77], [6.27, 0.57, 2.58], [6.26, 0.44, 8.2]]}}, "density": {"method": "The volume that VASP's r²SCAN+rVV10 gave after the learned potential's quench.", "known_error": "It was 4% from the measured density (root mean square) in 45 oxide glasses and dense films.", "g_per_cm3": 3.09}, "thermal_conductivity": {"method": "Calculated by the harmonic theory of Allen and Feldman, in r²SCAN+rVV10 without spin, by our plane-wave PAW DFT code. That relaxed the cell's atoms again at its volume, to 0.003 eV/Å, and found its force constants by perturbation theory, at 500 eV and Γ. They were interpolated to 4×4×4 wavevectors, with the long-ranged forces of the Born charges. A mode's diffusivity sums its couplings to the others by the heat flux, and we gave that sum's delta function a Gaussian's standard deviation of 1.7 meV, which is four spacings of the lower half of the modes. The modes have Bose–Einstein statistics, and the structure is frozen at every temperature. Anharmonicity, the long free paths of sound waves, any electrons' heat and a film's interfaces are left out.", "known_error": "It usually reads low, and it failed its check on films. For about 55 bulk oxide glasses at room temperature, it gave a median 0.8 of the measured value, and 0.65 to 1.1 for eight in ten. About a quarter of those were measured as diffusivities, which we multiplied by our own heat capacities. For 19 oxide and nitride films the median was 0.8 too, but that range was 0.5 to 1.6, and it predicted the changes between one laboratory's films no better than assuming none. In–Zn and In–Ga–Zn oxides read 0.45 to 0.75, and no oxide of Hf or Zr could be checked. Other temperatures are nearly unchecked, and the cold values can be much lower still, as Si₃N₄'s was at 100 K.", "at_300_k_w_per_m_k": 1.04, "along_x_y_and_z_at_300_k_w_per_m_k": [1.05, 1.1, 0.983], "by_temperature_w_per_m_k": {"100 K": 0.44, "150 K": 0.661, "200 K": 0.827, "250 K": 0.95, "300 K": 1.04, "400 K": 1.17, "500 K": 1.25, "600 K": 1.3}}, "dielectric_response": {"method": "Perturbation theory in r²SCAN+rVV10 by our DFT code, on a shifted 2×2×2 mesh, with the ions' part from the harmonic modes at Γ. One soft mode can dominate that part in a cell.", "known_error": "These weren't themselves checked against measurements. In 356 oxide cells both constants were a median 2% above those of a method in VASP, whose static constant erred by about 25% against measured oxides. That one was 1.6 to 1.8 times too high for five of nine films with much La or Zr, and only 0.4 to 0.6 of the four highest measured constants, those of Nb₂O₅, SrTa₂O₆, LaLuO₃ and a bismuth borate.", "electronic_dielectric_constant": 3.6, "static_dielectric_constant": 7.89, "mean_born_charges_e": {"N": -2.39, "O": -2.04, "Si": 3.32, "Zr": 4.52}}, "run_times": ["r²SCAN+rVV10 relaxation, perturbation theory with a field and Allen–Feldman sums in our DFT code (97 atoms): 348 s on 16 vCPUs (AMD EPYC)."]}